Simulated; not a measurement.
{"formula": "LaIrAuGe2", "space_group": "P4/nmm", "property": "optical response and colour of a metal", "method": {"name": "r²SCAN", "program": "dft", "known_error": "In our tests on 21 metals, its reflectance near 633 nm missed the measured one by 4 percentage points in the median, but by 19 to 28 in copper, TiN and AuAl₂, and in an earlier test by 38 in VN."}, "notes": ["The spectrum is that of independent particles, without local fields or spin–orbit coupling. The free electrons' damping isn't calculated, but taken as 0.1 eV. The transitions between bands are smeared by 0.1 eV, and their lifetimes, which would smooth peaks and dips, are left out.", "A reflectance is a flat surface's at normal incidence, and the colour is that of its mirror reflection in daylight. They and ε are means over polarisations. The film is free-standing and has that mean ε, and the sunlight is AM1.5G. The sphere is far smaller than the wavelength, and a value for a range is a mean over photon energy.", "r²SCAN puts the filled d bands of Au too high, so any transitions from them begin too low, in a true metal by some tenths of an eV. r²SCAN misplaces the f levels of La, so the transitions from or to them are unreliable.", "The lowest plasmon is taken as the first energy at which ε₁ rises through zero with an ε₂ under 2, or under 5 if that zero is sharp. The strongest peak of energy loss can lie far higher. Over 8 eV ε₁ often grazes zero, so the plasmon can be many eV wide, and another zero could have counted. Its energy hasn't been tested against measurement."], "values": {"unscreened_plasma_energy_of_free_electrons_eV": 4.71, "least_unscreened_plasma_energy_over_polarisations_eV": 3.47, "polarisation_of_plasmon_and_onset": "across c", "lowest_plasmon_eV": 15.11, "interband_onset_eV": null, "reflectance_percent": {"450 nm": 41, "550 nm": 43, "633 nm": 50, "650 nm": 52}, "permittivity_at_633_nm": {"ε1": -2.2, "ε2": 12}, "interband_ε2": {"0.5 eV": 48, "0.75 eV": 35, "1 eV": 28, "1.25 eV": 26, "1.5 eV": 18, "2 eV": 11, "3 eV": 11, "5 eV": 8.3}, "plasmonic_quality_−ε1/ε2_at_633_nm": 0.19, "colour_CIELAB": {"L*": 73, "a*": 4, "b*": 5, "C*": 6}, "sunlight_absorbed_by_an_opaque_piece_percent": 43, "daylight_through_a_10_nm_film_percent": 37, "width_of_hyperbolic_range_eV": 0.0, "absorption_of_a_small_sphere_in_water_um2_per_um3": {"400 to 700 nm": 20, "700 to 1350 nm": 6.7}, "mean_interband_ε2_from_800_to_2500_nm": 30}, "structure": {"origin_choice": 2, "cell": {"a": 4.433, "c": 10.118}, "sites": [["La", "2c", 0.25, 0.25, 0.258], ["Ir", "2c", 0.25, 0.25, 0.6149], ["Au", "2a", 0.75, 0.25, 0], ["Ge", "2b", 0.75, 0.25, 0.5], ["Ge", "2c", 0.25, 0.25, 0.8525]], "relaxed_in": "r²SCAN", "starting_structure": "a calculated one from the Open Quantum Materials Database"}, "ground_state": {"method": "r²SCAN", "program": "dft", "energy_above_hull_meV_per_atom": 0, "magnetic_order": "none"}, "notes_on_the_results": {"notes": ["The free electrons' plasma energy is 4.71 eV (5.2 across c and 3.5 along c). The plasmon is given for light polarised across c, where the crystal conducts best. That polarisation's ε₁ first rises through zero at 2.25 eV, but with an ε₂ of 12 that is too damped to count as a plasmon. The lowest zero that is sharp, or has little loss, is the plasmon at 15.11 eV.", "Up to 8 eV, the mean ε₂ of the transitions between bands has a local peak of 11 at 4.2 eV. For light polarised across c, the ε₂ of the transitions between bands is already over 1 at 0.3 eV, the lowest energy that is looked at, so no onset is given. A clear window, in which it stays under 1 just above the plasmon, is looked for only where the plasmon lies under 5 eV.", "At 633 nm, depending on the polarisation, it reflects 47% across c and 56% along c, a contrast of 8 points by the unrounded values.", "The absorption of a small sphere of it in water has no strong, clear peak between 0.5 and 5 eV, but rises to 54 μm² per μm³ by 5 eV. The sphere's plasmon needs ε₁ near −3.5 and a small ε₂.", "From 6.07 eV to 6.56 eV, ε₁ is negative for one polarisation and positive for another, and that is the widest of several such stretches. But to count as hyperbolic it has to be larger in size than ε₂ in both, and no such range is 0.05 eV wide. Within that stretch it comes nearest at 6.40 eV, where ε is 0.73 + 7.7i across c and −1.9 + 7.4i along c."]}, "run_times": {"this_property": ["r²SCAN single point with independent-particle optics (10 atoms, 294 k-points, 147-point k-mesh for the optics, 170 bands, k·p interpolation between the k-points): 92 s on 4 vCPUs (AMD EPYC)."]}}